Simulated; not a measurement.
{"formula": "Tl4HgI6", "space_group": "P4/mnc", "property": "orbital make-up of the electronic states", "method": {"name": "r²SCAN+rVV10, with Löwdin's projections of the states", "program": "our DFT code", "known_error": "In our tests on 61 crystals, our DFT code and VASP agreed within 0.05 eV on a centre and 1 point on a share nine times in ten, but another choice of orbitals often changes a share by 10 to 60% of itself, and typically moves a centre by 0.1 eV, or by 0.3 for an early metal's d and 0.7 for a metal's p."}, "notes": ["Our DFT code projects the states on free atoms' orbitals, made orthogonal by Löwdin's method, and our own script averages over energy, so counts and shares are approximate.", "A shell's centre is the mean energy of the middle 80% of its filled states, over all its element's atoms, and its marks are the means around their 10% and 90% points. Its count includes its share of the bonds, so a formally empty shell has one too.", "Energies are from the valence-band top, and states are counted down to −17 eV. A shell may have gaps between its marks, so its centre is a mean and needn't be a level. Weight in a distant band can pull a mark far out, and the centre too.", "The shares of the highest filled and the lowest empty state are means over any states that are degenerate with them. Those within 0.3 eV can differ, since a flatter band nearby can outweigh that state.", "These states are calculated without spin–orbit coupling, which would split Hg 5d, I 5p and Tl 6p.", "The remaining notes are on the crystal's structure and ground state.", "Without spin–orbit coupling, the gap in r²SCAN+rVV10 of a halide of Tl or Pb is typically about 10% too narrow."], "caution": "Some of these results are doubtful; see the notes after them.", "structure": {"cell": {"a": 9.321, "c": 9.296}, "sites": [["Tl", "8g", 0.1458, 0.6458, 0.25], ["Hg", "2a", 0, 0, 0], ["I", "4e", 0, 0, 0.2917], ["I", "8h", 0.1444, 0.327, 0]], "relaxed_in": "r²SCAN+rVV10", "starting_structure": "a measured one from the Crystallography Open Database"}, "values": {"filled_shells": {"Tl 6s": {"electrons_per_atom": 1.9, "centre_eV": -4.12, "lower_mark_eV": -5.2, "upper_mark_eV": -0.8}, "Tl 6p": {"electrons_per_atom": 1.0, "centre_eV": null, "lower_mark_eV": null, "upper_mark_eV": -1.1}, "Hg 5d": {"electrons_per_atom": 10.0, "centre_eV": -6.52, "lower_mark_eV": -6.9, "upper_mark_eV": -5.9}, "I 5p": {"electrons_per_atom": 5.3, "centre_eV": -1.57, "lower_mark_eV": -3.9, "upper_mark_eV": -0.6}}, "shares_within_0.3_eV_of_the_valence_band_top_percent": {"I 5p": 74, "Tl 6s": 23, "Tl 6p": 2, "the rest": 1}, "shares_within_0.3_eV_of_the_conduction_band_bottom_percent": {"I 5p": 40, "Tl 6p": 3, "Hg 5d": 1, "the rest": 56}, "shares_of_the_highest_filled_state_percent": {"I 5p": 71, "Tl 6s": 27, "Tl 6p": 1}, "shares_of_the_lowest_empty_state_percent": {"I 5p": 38, "Hg 5d": 1, "Tl 6p": 1, "the rest": 60}}, "ground_state": {"method": "r²SCAN+rVV10", "program": "our DFT code", "energy_above_hull_meV_per_atom": 0, "magnetic_order": "none"}, "notes_on_the_results": {"notes": ["Part of Tl 6p lies far down, among the s bands, which pull its lower mark down to −12.0 eV, and can pull its centre too, which comes out at −3.75 eV, so neither is given as a value.", "The rest of the states lies in shells that aren't named, such as most elements' outer s, or in no orbital, as between the atoms. At the conduction-band bottom it is so large that the named shells are a poor description. Most metals' empty p shells aren't projected on, so their neighbours' counts and shares take in part of that weight.", "The remaining notes are on the crystal's structure and ground state.", "The crystal's relaxation began in space group P4nc with 22 atoms in the primitive cell, and ended within 0.03 Å of the higher symmetry of space group P4/mnc."]}, "run_times": {"this_property": ["Our DFT code, r²SCAN+rVV10 single point with density of states (22 atoms, 3×3×3 k-mesh, 6×6×6 k-mesh for the density of states): 2.0 min on 16 vCPUs (AMD EPYC)."]}}